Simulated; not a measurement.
{"formula": "SrCa3Hf4O12", "space_group": "Pm", "property": "point defect", "of": {"defect": "Ce on Ca's site", "site": ["Ca", "1b", 0.9782, 0.5, 0.9064]}, "method": {"name": "r²SCAN supercell at one k-point, searched from several starting structures in PBEsol, corrected for its size, and set against HSE06's band edges", "program": "VASP 6.6.1, with our DFT code for the band edges and the permittivity, and pydefect 0.10.1 for the correction", "known_error": "Levels of a 4f shell weren't checked against measurement, but in r²SCAN Eu's lay 1.1 and 2.9 eV nearer the valence band, in two crystals, than an empirical model of spectra puts them; formation energies were 0.5 eV off for Schottky and Frenkel pairs, nearly all in halides, and a like calculation of neutral oxygen vacancies was 0.8 eV off."}, "notes": ["Where Ce has a partly filled d or f shell, its levels are less sure, since r²SCAN misplaces such a shell. Spin–orbit coupling is left out, though it is strong in the f shell of Ce.", "The remaining notes are on the crystal's structure and ground state.", "The gap in r²SCAN is typically 20 to 30% too narrow, by our tests."], "caution": "Some of these results are doubtful; see the notes after them.", "values": {"host_band_gap_eV": 6.07, "stable_charges": [2, 1, 0], "transition_levels": [{"charges": "+2/+1", "above_valence_band_eV": 2.74, "below_conduction_band_eV": 3.33}, {"charges": "+1/0", "above_valence_band_eV": 5.6, "below_conduction_band_eV": 0.47}], "formation_energy_with_fermi_level_at_valence_band_top_eV": {"+2": -7.48, "+1": -4.74, "0": 0.86, "-1": 7.18}, "formation_energy_with_fermi_level_in_mid_gap_eV": -1.71, "growth_for_these_energies": {"favours_the_defect": "most", "chemical_potentials_from_elements_at_0_K_eV": {"Ce": -0.31, "Ca": -0.53}, "in_equilibrium_with": ["the phases into which the crystal would decompose, in its place", "solid CaHfO₃ from the Materials Project", "solid CaO from the Materials Project", "solid Hf₆O (structure by analogy)", "solid Ce₂Hf₂O₇ (structure by analogy)"]}, "unpaired_electrons": {"+2": 0, "+1": 1, "0": 2}, "capture_of_a_carrier": {"charge_before": 2, "captures": "electron", "zero_phonon_line_eV": 3.33, "relaxation_energy_eV": 0.96, "mean_phonon_energy_meV": 63, "huang_rhys_factor": 15.2, "classical_barrier_to_nonradiative_capture_eV": 1.45, "emission_peak_if_radiative_eV": 2.37, "emission_width_at_300_K_eV": 0.63}}, "structure": {"cell": {"a": 5.61, "b": 8.022, "c": 5.752, "beta": 89.91}, "sites": [["Sr", "1a", -0.0015, 0, -0.0039], ["Ca", "1a", 0.4754, 0, 0.5063], ["Ca", "1b", 0.4986, 0.5, 0.415], ["Ca", "1b", 0.9782, 0.5, 0.9064], ["Hf", "2c", 0.4884, 0.2531, 0.9591], ["Hf", "2c", 0.9896, 0.2522, 0.4565], ["O", "1a", 0.5664, 0, 0.9201], ["O", "1a", 0.8894, 0, 0.4405], ["O", "1b", 0.0891, 0.5, 0.4894], ["O", "1b", 0.3858, 0.5, 1.0015], ["O", "2c", 0.1965, 0.2093, 0.7491], ["O", "2c", 0.2914, 0.1982, 0.2582], ["O", "2c", 0.6947, 0.3063, 0.6648], ["O", "2c", 0.7904, 0.3024, 0.1591]], "relaxed_in": "r²SCAN", "starting_structure": "a calculated one from the Materials Project"}, "ground_state": {"method": "r²SCAN", "program": "our DFT code", "energy_above_hull_meV_per_atom": 8, "magnetic_order": "none"}, "notes_on_the_results": {"notes": ["Charges from +2 to −2 were calculated, in a supercell of 80 atoms whose images lie 11.2 Å apart. There, at one mean-value k-point, away from Γ, VASP relaxed 23 defect structures with PBEsol, and then, with r²SCAN, the best at each charge that the defect held. A relaxation stops, often at its first step in the second functional, once it is predicted to gain under 4 meV more in the first or 8 meV in the second, and that gain is counted. One that runs out of steps may have up to 50 meV left. The size correction (after Kumagai and Oba) uses a static permittivity of 24 to 37 by axis. Of three sites it is on the one that is lowest at a charge of +2, by 0.02 and 0.09 eV in PBEsol. Its other charges were started only there, and on another site its levels may differ.", "Aligned by the mean electrostatic potential, HSE06's valence-band top lies 0.73 eV below r²SCAN's, and its conduction-band bottom 0.32 eV above r²SCAN's, whose gap is 5.02 eV with the supercell's settings. These values leave out spin–orbit coupling, which narrows the ground state's gap by 0.08 eV. Unless it is said below, a deep level stays put while those edges move, so its depth changes by that edge's shift.", "No negative state was found to be stable in the gap (though the crossing (0/−1) lies only 0.26 eV inside the conduction band).", "At a charge of +2, it has 8 O at 2.29 to 2.60 Å, where Ca had 8 O at 2.35 to 2.78 Å. At a charge of +1, with one unpaired electron and 97% of the atoms' spin on one Ce, it has 8 O at 2.38 to 2.68 Å, where Ca had 8 O at 2.35 to 2.78 Å. At a charge of 0, with two unpaired electrons and 73% of the atoms' spin on one Ce, it has 8 O at 2.44 to 2.70 Å, where Ca had 8 O at 2.35 to 2.78 Å.", "These energies put the crystal 8 meV per atom above its competing phases of other formulas, which is within the functional's error, so it is taken as level with them, which narrows the chemical potentials' range or fixes them.", "At a charge of +2 the defect can capture an electron from the conduction-band bottom, which frees 3.33 eV. The atoms then move, by 1.8 amu^½ Å in mass-weighted distance, and give 0.96 eV to phonons, so the emission peaks at 2.37 eV. Of that relaxation, 0.39 eV is the correction for the cell's size, mostly for the ions' polarisation beyond it. The motion and its forces are only those within the cell. By the forces that set off that motion, the phonons' mean energy is 63 meV, and so the Huang–Rhys factor is 15. That makes the band 0.58 eV wide at half its height in the cold, and 0.63 eV at 300 K. The two states' parabolas cross 1.5 eV up, which is the classical barrier to capture without light. Any error in HSE06's gap passes into these energies. Stiff modes rule the phonons' mean energy, so the Huang–Rhys factor is a lower bound. This isn't the light of a transition within Ce's own d or f shells, which wasn't calculated. In our tests in GaN, this method's emission peaks were 0.15 to 0.9 eV too low.", "These numbers aren't settled, and are only for information. With the Fermi level at the valence-band top, the formation energy came out at 13.62 eV at a charge of −2.", "O₂ is taken as no richer than at 1000 K and 1 bar, and all else is at 0 K. With the Fermi level less than 4.74 eV above the valence-band top its energy is below zero, so it would form until it had pushed the Fermi level back.", "At a charge of −1, where it isn't stable, the last carriers may be the band's own, which only so small a cell holds near the defect. Each charge's spin was chosen at a k-point that splits degenerate levels, and in PBEsol unless another came close there, so a higher one may be the true one. Only the nearest neighbours are listed, so longer bonds may be left out. HSE06 often makes so wide a gap too narrow, by a few tenths of an eV or, in the widest, by over 2 eV, so levels may lie further from one edge or both than is given, and one just inside the true gap may be missed. The edges' error also passes into the formation energies of charged states, and of those with a shallow or localised carrier."]}, "run_times": {"this_property": ["Our DFT code, r²SCAN single point (20 atoms, 36 k-points): 23 s on 4 vCPUs (Intel Xeon).", "Our DFT code, HSE06 single point with band energies (20 atoms, 24 k-points, bands at 1 k-point): 90 s on 16 vCPUs (Intel Xeon).", "Our DFT code, r²SCAN single point with band energies (20 atoms, 84 k-points, bands at 4 k-points): 39 s on 4 vCPUs (Intel Xeon).", "Our DFT code, r²SCAN DFPT Γ-point phonons, permittivity and Born charges with their ground state (20 atoms, 36 k-points, further k-points of its own for the field's response): 93 s on 16 vCPUs (AMD EPYC).", "pydefect, finite-size charge corrections, 25 runs: 2 to 3 s each on 4 vCPUs, summing to 51 s.", "Its runs, timed or not, include those on the perfect crystal, and any on an element, but not those behind its hull of competing phases."]}}